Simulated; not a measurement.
{"formula": "GaVO4", "space_group": "I-4", "property": "surface energy and band edges", "of": {"face": "(1 1 2)", "terminations": ["O, with 2 O at 0.79 Å beneath it as cut", "O, with GaV at 1.60 Å beneath it as cut"]}, "method": {"name": "r²SCAN on a slab, with HSE06 for the band edges that are marked so", "program": "dft", "known_error": "In our tests on ten faces, ionisation energies were on average 0.4 eV off in HSE06 and 0.8 in r²SCAN, and up to 1.1 and 1.7 too low (MgO), and seven faces' affinities 0.3 and 0.4 eV off on average, and up to 0.9 and 1.2; the surface energy is untested."}, "notes": ["The band edges are the crystal's own, and leave out the face's states in the gap, which either side may hold.", "The cut parts a slightly buckled plane of atoms, and a face that ends in the whole plane can have very different values.", "The cut breaks 4.7 Ga–O (1.82 Å) bonds per nm², for the two new faces together.", "The slab's two sides differ, so its energy and stress are their means, and any pair of numbers is in the order of the terminations.", "The slab is bare and stoichiometric. A learned potential (PET-OMat) chose its cut and starting positions, from which r²SCAN relaxed it, with its middle held. A reconstruction may have been missed.", "The remaining notes are on the crystal's structure and ground state.", "In our tests on thirteen oxides of pentavalent V, the gap in r²SCAN was from 13% narrower than the measured one to 30% wider, and more often wider."], "values": {"mean_surface_energy_J_per_m2": 0.7, "ionisation_energy_eV": [8.98, 9.13], "electron_affinity_eV": [5.2, 5.35], "ionisation_energy_hse06_eV": [9.77, 9.93], "electron_affinity_hse06_eV": [4.76, 4.92], "filled_surface_states_above_valence_top_eV": 0.57, "mean_tensile_surface_stress_averaged_over_directions_N_per_m": -0.2, "outer_atoms_move_out_from_slab_middle_A": [{"O": -0.21}, {"O": -0.18}]}, "structure": {"cell": {"a": 5.391, "c": 8.034}, "sites": [["Ga", "2a", 0, 0, 0], ["V", "2c", 0, 0.5, 0.25], ["O", "8g", 0.0981, 0.2597, 0.1292]], "relaxed_in": "r²SCAN", "starting_structure": "a calculated one, made by putting other elements into a structure from the Materials Project or the Crystallography Open Database and relaxing it with the learned potential PET-OMat", "slab": {"atoms": 42, "thickness_A": 19.4, "surface_cell": {"a": 5.54, "b": 7.62, "gamma": 90.0}}}, "ground_state": {"method": "r²SCAN", "program": "dft", "energy_above_hull_meV_per_atom": 37, "magnetic_order": "none"}, "notes_on_the_results": {"notes": ["The remaining notes are on the crystal's structure and ground state.", "The crystal lies 37 meV per atom above another structure of this formula, one built by analogy with a form of InVO₄, in space group Cmcm."]}, "run_times": {"this_property": ["The learned potential PET-OMat, first guess at the structure, which DFT may not use (6 atoms): 8 s on 4 vCPUs (AMD EPYC).", "The learned potential PET-OMat, screening and relaxations of candidate slabs, 3 runs (at most 128 atoms): from 97 s (1 face) to 6.8 min (13 faces) on 16 vCPUs, summing to 10 min.", "r²SCAN relaxation in a fixed cell, 5 runs (cell with vacuum): from 25 s (42 atoms, 6 k-points, 5 steps) to 1.7 min (48 atoms, 6 k-points, 8 steps) on 16 vCPUs (Intel Xeon), summing to 4.8 min.", "r²SCAN single point, 6 runs: from 9 s (6 atoms, 108 k-points) to 53 s (30 atoms, 12 k-points, cell with vacuum) on 4 vCPUs (Intel Xeon), summing to 2.4 min.", "r²SCAN single point, 8 runs: from 14 s (30 atoms, 12 k-points, cell with vacuum) to 9.3 min (72 atoms, 56 k-points, cell with vacuum) on 16 vCPUs, summing to 13 min.", "r²SCAN single point with band energies, 2 runs (42 atoms, 12 k-points, cell with vacuum): 60 s (bands at 22 k-points) and 80 s (bands at 29 k-points) on 16 vCPUs (Intel Xeon).", "r²SCAN single point with band energies (6 atoms, 4×4×4 k-mesh, bands at 1 k-point): 4 s on 4 vCPUs (Intel Xeon).", "HSE06 single point with band energies (6 atoms, 4×4×4 k-mesh, bands at 1 k-point): 12 s on 16 vCPUs (AMD EPYC).", "HSE06 single point, 2 runs (30 atoms, 6 k-points, cell with vacuum): 35 to 40 s each on 16 vCPUs (Intel Xeon).", "Together these used 8.6 vCPU-hours.", "These runs were for 4 cuts of its faces together."]}}